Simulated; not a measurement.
{"formula": "Rb2Np2O7", "space_group": "Imma", "property": "relaxed structure and formation energy", "method": {"name": "r²SCAN", "program": "dft", "known_error": "On compounds of Pa to Cm in our tests, with or without rVV10, it missed over 50 measured formation enthalpies by 0.07 to 0.08 eV per atom and 147 volumes by 2.2% on average."}, "notes": ["A learned potential took the relaxation's first steps, and DFT finished it. No distortion of lower symmetry was looked for, except any that an order of spins or orbitals brings, so the crystal may be unstable against one.", "The values with spin–orbit coupling rest on a further run, with no atom moved and the spins started along c. All the others leave it out. With Pa to Cm we haven't tested the coupling's effect on the formation energy against measurement, and it can differ much between functionals and between programs.", "The hull is built from a list of measured and predicted phases of these elements, in the same method. Most of those were relaxed by a learned potential and then loosely by DFT, which in a few left the potential's cell as it was.", "In our tests the cohesive energies of Th to Cm missed by up to 1 eV per atom.", "A label such as Rb1 counts that element's sites, in the structure's order.", "The formation energy is relative to bcc Rb, α-Np and O₂ molecules.", "A partly filled 5f shell has several states in r²SCAN, and a calculation can end in one that is up to 0.1 eV per atom above the lowest, with another gap and another ranking of the magnetic orders.", "The moments on neptunium are the spins alone, without the orbital moment, which opposes the spin and is usually as large or larger. The real moments on neptunium, and their order, may be quite different, or they may vanish.", "Neptunium has no stable isotope, so this crystal is radioactive.", "With spin–orbit coupling a gap in r²SCAN is usually too narrow, so it needn't be nearer the real one than the gap without.", "r²SCAN can choose the wrong magnetic order, or give one to a crystal that really has none."], "structure": {"cell": {"a": 8.122, "b": 11.177, "c": 8.392}, "sites": [["Rb", "4a", 0, 0, 0], ["Rb", "4c", 0.25, 0.25, 0.25], ["Np", "4b", 0, 0, 0.5], ["Np", "4d", 0.25, 0.25, 0.75], ["O", "4e", 0, 0.25, 0.831], ["O", "8h", 0, 0.0804, 0.3101], ["O", "16j", 0.1966, 0.1221, 0.5844]], "relaxed_in": "r²SCAN", "before_relaxation": {"source": "a guess, made by putting other elements into another crystal's structure, and relaxing or resizing it with learned potentials", "space_group": "Imma", "cell": {"a": 8.096, "b": 11.206, "c": 8.415}, "sites": [["Rb", "4a", 0, 0, 0], ["Rb", "4c", 0.25, 0.25, 0.25], ["Np", "4b", 0, 0, 0.5], ["Np", "4d", 0.25, 0.25, 0.75], ["O", "4e", 0, 0.25, 0.8301], ["O", "8h", 0, 0.081, 0.3093], ["O", "16j", 0.1949, 0.1223, 0.5852]]}}, "values": {"formation_energy_eV_per_atom": -2.879, "energy_above_hull_meV_per_atom": 0, "cohesive_energy_eV_per_atom": 5.62, "band_gap_eV": 1.49, "gap_is_direct": true, "least_direct_gap_eV": 1.49, "density_g_per_cm3": 6.6, "volume_Å3_per_atom": 17.32, "magnetic_order": "ferrimagnetic", "kind_of_order_is_decided_in_this_method": true, "net_moment_μB_per_formula_unit": 0.0, "formation_energy_with_spin_orbit_eV_per_atom": -2.921, "band_gap_with_spin_orbit_eV": 1.15, "dimensions_of_bonding": 3, "is_polar": false, "nearest_neighbours_Å": {"Np–O": 1.83, "Rb–O": 2.75}, "neighbours": {"Rb1": "8 O (2 at 2.75, 4 at 2.90 and 2 at 3.13 Å) [RbO₈ hexagonal bipyramid]", "Rb2": "8 O (4 at 2.82 and 4 at 3.18 Å)", "Np1": "6 O (2 at 1.83 and 4 at 2.22 Å, the nearest two 180° apart) [NpO₆ octahedron, uneven bonds]", "Np2": "6 O (4 at 2.04 and 2 at 2.14 Å) [NpO₆ octahedron]", "O1 and O3": "2 Np at 2.04 to 2.22 Å (143° apart) and 2 Rb at 2.90 to 3.18 Å", "O2": "1 Np at 1.83 Å and 3 Rb (1 at 2.75 and 2 at 2.82 Å)"}, "lowest_mixture_of_other_formulas": [{"formula": "Rb2NpO4", "space_group": "I4/mmm", "share_of_atoms": 0.424, "formation_energy_eV_per_atom": -2.708, "structure_is_from": "the Materials Project"}, {"formula": "RbNpO4", "space_group": "P2_1/c", "share_of_atoms": 0.364, "formation_energy_eV_per_atom": -2.631, "structure_is_by_analogy": true}, {"formula": "Np2O5", "space_group": "C2/c", "share_of_atoms": 0.212, "formation_energy_eV_per_atom": -3.315, "structure_is_from": "the Materials Project"}], "energy_above_that_mixture_meV_per_atom": -71}, "measured": ["Measured on Rb2Np2O7 (phase not stated): formation enthalpy -2914 kJ/mol (298.15 K).", "Measured on Rb2Np2O7 (phase not stated): formation enthalpy -2914 kJ/mol, or -2.7456 eV/atom (298.15 K)."], "notes_on_the_results": {"notes": ["Through its 6 O, Np1 shares corners with 4 Np (Np–O–Np 143°). Through its 6 O, Np2 shares corners with 6 Np (Np–O–Np 143°). That count leaves out Rb.", "Another structure of this formula, one built by analogy with a form of Rb₂U₂O₇, in space group P2_1/c, lies 16 meV per atom above the crystal.", "The relaxed crystal is itself among the listed phases, one built by analogy with a form of K₂Np₂O₇.", "The band gap is direct, at Γ. Both edges of the gap belong to the spin of the positive moments. The valence bands are as high at the zone-boundary point k = (0, 1, 0), to within 0.01 eV. r²SCAN puts the filled 5f levels of neptunium too high and the empty ones too low, so the real gap may be much wider than r²SCAN's, as it was by 1.5 to 2 eV in our tests of three dioxides. Here k is in the reciprocal axes of the conventional cell."]}, "run_times": {"relaxation_and_ground_state": ["The learned potential PET-OMat, first guess at the structure, which DFT may not use (22 atoms): 12 s on 4 vCPUs (AMD EPYC).", "r²SCAN single point, 7 runs (22 atoms): from 54 s (3×3×3 k-mesh, spin-polarised) to 3.5 min (32 k-points, spin-polarised, light settings) on 4 vCPUs (Intel Xeon), summing to 18 min.", "r²SCAN single point, 22 runs (spin-polarised): from 27 s (22 atoms, 3×3×3 k-mesh, light settings) to 5.2 min (44 atoms, 16 k-points, light settings) on 16 vCPUs (Intel Xeon), summing to 41 min.", "r²SCAN relaxation (22 atoms, 3×3×3 k-mesh, spin-polarised, 5 steps): 56 s on 16 vCPUs (Intel Xeon).", "r²SCAN single point with band energies, 3 runs (22 atoms, spin-polarised): from 36 s (16 k-points, bands at 13 k-points) to 85 s (128 k-points, bands at 56 k-points) on 16 vCPUs (Intel Xeon), summing to 3.2 min.", "r²SCAN+SOC single point with band energies, 2 runs (22 atoms, 16 k-points): 4.8 min (bands at 13 k-points) and 14 min (with a search for the band edges over many further k-points) on 16 vCPUs (Intel Xeon).", "Together these used 18 vCPU-hours."]}}